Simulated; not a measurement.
{"formula": "CuGaCrO4", "space_group": "C222_1", "property": "Bader charges", "method": {"name": "r²SCAN+U (U = 3 eV on Cu and 1 eV on Cr), with Bader's analysis of the density", "program": "our DFT code", "known_error": "In our tests on over 100 crystals, our DFT code's and VASP's mean charges of an element differed by 0.01 e in the median, and by about 0.3 e at most, in perchlorates, where our DFT code's match a calculation with all the electrons."}, "notes": ["A Bader charge is not an oxidation state: in a salt it's usually smaller, and in an alloy it also counts how the atoms share the space.", "Our own script averages the atoms' charges, and gives any maximum of the density on a bond between two like atoms of a non-metal or metalloid to those atoms.", "The remaining notes are on the crystal's structure and ground state.", "In our tests on ten oxides and oxychlorides of divalent Cu, the gap in r²SCAN with a U missed measured ones by 0.4 eV on average, and was from 1.0 too narrow to 0.4 too wide.", "r²SCAN+U can choose the wrong magnetic order, or give one to a crystal that really has none.", "With a U, an order of the d orbitals can distort a crystal far more than it really does."], "values": {"mean_charges_e": {"Cu": 1.24, "Ga": 1.94, "Cr": 1.88, "O": -1.27}, "mean_basin_volumes_Å3": {"Cu": 8.5, "Ga": 8.8, "Cr": 7.5, "O": 11.7}}, "structure": {"cell": {"a": 8.125, "b": 8.561, "c": 8.22}, "sites": [["Cu", "8c", 0.1218, 0.1236, 0.1231], ["Ga", "4a", 0.7561, 0, 0], ["Ga", "4b", 0, 0.7381, 0.25], ["Cr", "8c", 0.1271, 0.3752, 0.3737], ["O", "8c", 0.1173, 0.1389, 0.374], ["O", "8c", 0.1179, 0.3875, 0.1357], ["O", "8c", 0.132, 0.1374, 0.8779], ["O", "8c", 0.1344, 0.3888, 0.6166]], "relaxed_in": "r²SCAN+U (U = 3 eV on Cu and 1 eV on Cr)", "starting_structure": "a calculated one from the Open Quantum Materials Database"}, "ground_state": {"method": "r²SCAN+U", "program": "our DFT code", "energy_above_hull_meV_per_atom": 13, "magnetic_order": "antiferromagnetic"}, "notes_on_the_results": {"notes": ["The remaining notes are on the crystal's structure and ground state.", "The crystal's relaxation began in space group P4_122 with 28 atoms in the primitive cell, and didn't keep that symmetry."]}, "run_times": {"this_property": ["Our DFT code, r²SCAN+U single point with Bader charges (56 atoms, 96 k-points, spin-polarised): 19 min on 16 vCPUs (AMD EPYC)."]}}